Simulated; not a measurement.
{"formula": "LuIrH3", "space_group": "Cmcm", "property": "optical response and colour of a metal", "method": {"name": "r²SCAN", "program": "dft", "known_error": "In our tests on 21 metals, its reflectance near 633 nm missed the measured one by 4 percentage points in the median, but by 19 to 28 in copper, TiN and AuAl₂, and in an earlier test by 38 in VN."}, "notes": ["The spectrum is that of independent particles, without local fields or spin–orbit coupling. The free electrons' damping isn't calculated, but taken as 0.1 eV. The transitions between bands are smeared by 0.1 eV, and their lifetimes, which would smooth peaks and dips, are left out.", "The lowest plasmon is taken as the first energy at which ε₁ rises through zero with an ε₂ under 2, or under 5 if that zero is sharp. The strongest peak of energy loss can lie far higher."], "caution": "Some of these results are doubtful; see the notes after them.", "structure": {"cell": {"a": 3.786, "b": 11.087, "c": 4.558}, "sites": [["Lu", "4c", 0, 0.125, 0.25], ["Ir", "4c", 0, 0.4154, 0.25], ["H", "4c", 0, 0.9141, 0.25], ["H", "8f", 0, 0.31, 0.5071]], "relaxed_in": "r²SCAN", "starting_structure": "a calculated one from the Alexandria database"}, "values": {"unscreened_plasma_energy_of_free_electrons_eV": 4.61, "least_unscreened_plasma_energy_over_polarisations_eV": 0.77, "polarisation_of_plasmon_and_onset": "along a", "lowest_plasmon_eV": 2.69, "interband_onset_eV": null, "width_of_clear_window_above_plasmon_eV": 0.0, "reflectance_percent": {"450 nm": 35, "550 nm": 47, "633 nm": 50, "650 nm": 50}, "permittivity_at_633_nm": {"ε1": 6.7, "ε2": 2.5}, "interband_ε2": {"0.5 eV": 1.4, "0.75 eV": 0.94, "1 eV": 1.8, "1.25 eV": 2.1, "1.5 eV": 1.9, "2 eV": 2.4, "3 eV": 13, "5 eV": 7.1}, "colour_CIELAB": {"L*": 74, "a*": -2, "b*": 11, "C*": 11}, "sunlight_absorbed_by_an_opaque_piece_percent": 52, "daylight_through_a_10_nm_film_percent": 50, "width_of_hyperbolic_range_eV": 2.22, "absorption_of_a_small_sphere_in_water_um2_per_um3": {"400 to 700 nm": 17, "700 to 1350 nm": 1.2}, "mean_interband_ε2_from_800_to_2500_nm": 1.6}, "ground_state": {"method": "r²SCAN", "program": "dft", "energy_above_hull_meV_per_atom": 0, "magnetic_order": "none"}, "notes_on_the_results": {"notes": ["A reflectance is a flat surface's at normal incidence, and the colour is that of its mirror reflection in daylight. They and ε are means over polarisations. The film is free-standing, and the sunlight is AM1.5G. The sphere is far smaller than the wavelength, and a value for a range is a mean over photon energy.", "The crystal is so anisotropic that the film is calculated from the whole tensor of ε, and not from its mean. The film's value is the daylight that passes through flat grains which are much wider than the wavelength, averaged over all their orientations, for unpolarised light that falls face on. A single crystal 10 nm thick would pass 32 to 63%, depending on its orientation. A film whose grains are far smaller than its thickness would pass 52%, by Bruggeman's effective medium. We haven't tested either model of the grains against a measured film, and grains of a size between them can give a value outside both.", "The free electrons' plasma energy is 4.61 eV (7.9 along a, 1.0 along b and 0.8 along c). The plasmon is given for light polarised along a, where the crystal conducts best. With the transitions between bands, the lowest plasmon lies at 2.69 eV, where that polarisation's ε₁ rises through zero and ε₂, with the free electrons' part, is 1.9. By axis, the lowest plasmons are: 2.69 eV along a, none under 8 eV (a zero at 0.30 eV is too damped) along b and none under 8 eV (a zero at 0.20 eV is too damped) along c.", "Up to 8 eV, the mean ε₂ of the transitions between bands has a local peak of 13 at 3.0 eV. For light polarised along a, the ε₂ of the transitions between bands is already over 1 at 0.3 eV, the lowest energy that is looked at, so no onset is given. It is over 1 at the plasmon, so no clear window, in which it would stay under 1, opens there.", "At 633 nm, by axis, ε is −9.0 + 3.4i along a, 12 + 2.1i along b and 17 + 2.0i along c. Depending on the polarisation, it reflects 81% along a, 31% along b and 37% along c, a contrast of 49 points by the unrounded values.", "Between 0.5 and 5 eV, a small sphere of it in water absorbs with its most prominent peak at 2.42 eV, where its cross-section for each volume is 38 μm² per μm³ and ε is −3.2 + 2.3i for the polarisation that absorbs most. The sphere's plasmon needs ε₁ near −3.5 and a small ε₂.", "From 0.3 eV, the lowest energy that is looked at, to 2.52 eV the crystal is hyperbolic: ε₁ is negative for one polarisation and positive for another, and in both larger in size than ε₂. The loss matters least at 0.80 eV, where ε is −86 + 14i along a, 9.7 + 0.63i along b and 11 + 0.17i along c. Its upper end is set by the negative ε₁, and just beyond it ε is −2.0 + 2.0i along a.", "Its free electrons move almost only along one direction. Such a metal often opens a gap by a Peierls distortion, which needs a larger cell or less symmetry than the relaxation allows."]}, "run_times": {"this_property": ["r²SCAN single point with independent-particle optics (10 atoms, 648 k-points, 324-point k-mesh for the optics, 100 bands, k·p interpolation between the k-points): 91 s on 4 vCPUs (Intel Xeon)."]}}